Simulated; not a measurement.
{"formula": "CdCr2S4", "space_group": "Fd-3m", "property": "relaxed structure and ground state", "method": {"name": "SCAN", "program": "VASP 6.6.1", "in_general": "The crystal is relaxed with density functional theory in VASP, a plane-wave PAW code, using SCAN, a meta-GGA functional, with spin. DFT starts from a learned potential's guess (PET-MAD or PET-OMat) where that lies near the starting structure, and from the starting structure too where the guess goes far. A few collinear magnetic orders are tried wherever a moment survives, and the relaxation keeps the starting symmetry unless such an order lowers it. All this is at 0 K, for perfectly ordered crystals, without zero-point energy, spin–orbit coupling, a Hubbard U or long-range dispersion forces. VASP gives the energies, forces and stresses, and our own optimiser moves the atoms and the cell, with the stress corrected for the finite cutoff."}, "structure": {"origin_choice": 2, "cell": {"a": 10.265}, "sites": [["Cd", "8a", 0.125, 0.125, 0.125], ["Cr", "16d", 0.5, 0.5, 0.5], ["S", "32e", 0.2649, 0.2649, 0.2649]], "relaxed_in": "SCAN", "starting_structure": "a measured one from the Crystallography Open Database", "before_relaxation": {"space_group": "Fd-3m", "origin_choice": 2, "cell": {"a": 10.217}, "sites": [["Cd", "8a", 0.125, 0.125, 0.125], ["Cr", "16d", 0.5, 0.5, 0.5], ["S", "32e", 0.2643, 0.2643, 0.2643]]}}, "values": {"volume_Å3_per_atom": 19.32, "density_g_per_cm3": 4.23, "formation_energy_eV_per_atom": -1.034, "band_gap_eV": 1.32, "least_direct_gap_eV": 1.35, "magnetic_order": "ferromagnetic", "net_spin_moment_μB_per_formula_unit": 6.0, "largest_atomic_spin_moment_μB": 2.74}, "measured": ["Measured at an unlisted temperature: a = 10.217 Å (Physik (Berlin) 180, 244, 1992; COD 1541138). The relaxed volume is 1.4% larger. In the measured cell, the relaxed fractional coordinates put every atom within 0.02 Å of its measured place."], "notes_on_the_results": {"notes": ["Relaxed CdCr₂S₄: space group Fd-3m, 14 atoms in the primitive cell, 19.32 Å³ per atom, 4.23 g/cm³", "Neighbours: Cd has 4 S at 2.49 Å [CdS₄ tetrahedron]. Cr has 6 S at 2.42 Å [CrS₆ octahedron, angles 83 to 97°]. S has 3 Cr at 2.42 Å and 1 Cd at 2.49 Å. The shortest Cr–Cr distance is 3.63 Å.", "Formation energy: −1.034 eV per atom, from hcp Cd (space group P6_3/mmc), antiferromagnetic bcc Cr (space group Im-3m) and orthorhombic S₈ (space group Fddd).", "Magnetism: ferromagnetic, with a net moment of 6.00 μB per formula unit (μ₀M = 0.517 T). The moments within atomic spheres, whose radii are about 0.4 of each atom's shortest bond and so grow with it, are Cr 2.74, S −0.04 μB.", "This is the lowest state found from six collinear starts. On the structure relaxed from parallel spins, rougher runs with fewer k-points give the states these energies in meV per Cr, by the share of Cr–Cr pairs that are opposed: parallel, 0; 1/4 at 3.63 Å and half at 6.29 Å, +8.9; 1/3 at 3.63 Å and 2/3 at 6.29 Å, +12.0; 2/3 at 3.63 Å and 1/3 at 6.29 Å, +32. With each relaxed and with the full k-points, the best other state lies 8.9 meV per Cr higher. The gap depends on that small lead: on the k-points of the final runs in SCAN, the opposed order at +8.9 meV per Cr has a gap about 0.6 eV wider than this one's. The list leaves out further states, from +37 up.", "Band gap (SCAN): 1.32 eV, from the top of the valence bands at Γ in the majority spin to the bottom of the conduction bands at Γ in the other. The least direct gap within one spin is 1.35 eV, at Γ."]}, "run_times": {"this_calculation": ["VASP, SCAN single point, 7 runs (light settings): from 3.5 min (14 atoms, 16 k-points) to 13 min (28 atoms, 8 k-points, spin-polarised) on 4 vCPUs, summing to 53 min.", "VASP, SCAN single point, 3 runs (spin-polarised): from 5.8 min (14 atoms, 4×4×4 k-mesh) to 18 min (28 atoms, 32 k-points) on 16 vCPUs (Intel Xeon), summing to 31 min.", "The learned potential PET-OMat, finite-difference Hessian to precondition DFT's relaxation, 2 runs: 8 s (14 atoms) and 12 s (28 atoms) on 4 vCPUs.", "VASP, SCAN relaxation (14 atoms, 16 k-points, spin-polarised, 3 steps): 12 min on 16 vCPUs (Intel Xeon).", "VASP, SCAN relaxation (28 atoms, 32 k-points, spin-polarised, 4 steps): 47 min on 32 vCPUs (Intel Xeon).", "VASP, SCAN single point with band energies (14 atoms, 4×4×4 k-mesh, bands at 22 k-points, spin-polarised): 10 min on 16 vCPUs (AMD EPYC).", "Together these used 43 vCPU-hours."]}}